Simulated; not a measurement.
{"formula": "AuIn6Bi2", "space_group": "P2/m", "property": "Bader charges", "method": {"name": "r²SCAN+rVV10, with Bader's analysis of the density", "program": "our DFT code", "known_error": "In our tests on over 100 crystals, our DFT code's and VASP's mean charges of an element differed by 0.01 e in the median, and by about 0.3 e at most, in perchlorates, where our DFT code's match a calculation with all the electrons."}, "notes": ["Sites are numbered by element in the order of the structure's list, and are given only where an element's atoms differ by 0.05 e or more.", "A Bader charge is not an oxidation state: in a salt it's usually smaller, and in an alloy it also counts how the atoms share the space.", "Our own script averages the atoms' charges, and gives any maximum of the density on a bond between two like atoms of a non-metal or metalloid to those atoms.", "Electrons between the atoms, as in an electride, count as an atom's unless the density has a maximum there.", "The values leave out spin–orbit coupling."], "values": {"mean_charges_e": {"Au": -1.02, "In": 0.28, "Bi": -0.33}, "charges_of_unlike_sites_e": {"In1": 0.21, "In2": 0.27, "In3": 0.36}, "mean_basin_volumes_Å3": {"Au": 25.7, "In": 26.0, "Bi": 37.6}}, "structure": {"cell": {"a": 7.64, "b": 4.605, "c": 8.473, "beta": 120.44}, "sites": [["Au", "1a", 0, 0, 0], ["In", "2m", 0.281, 0, 0.8742], ["In", "2m", 0.3963, 0, 0.2991], ["In", "2n", 0.0475, 0.5, 0.2199], ["Bi", "2n", 0.2981, 0.5, 0.6378]], "relaxed_in": "r²SCAN+rVV10", "starting_structure": "a calculated one from the Alexandria database"}, "ground_state": {"method": "r²SCAN+rVV10", "program": "our DFT code", "energy_above_hull_meV_per_atom": 73, "magnetic_order": "none"}, "run_times": {"this_property": ["Our DFT code, r²SCAN+rVV10 single point with Bader charges (9 atoms, 378 k-points): 24 s on 16 vCPUs (AMD EPYC)."]}}